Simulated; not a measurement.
{"formula": "Rb2NiPt2S4", "space_group": "Fmmm", "property": "relaxed structure and formation energy", "method": {"name": "r²SCAN+rVV10", "program": "our DFT code"}, "notes": ["A learned potential took the relaxation's first steps, and DFT finished it. No distortion of lower symmetry was looked for, except any that an order of spins or orbitals brings, so the crystal may be unstable against one.", "The values with spin–orbit coupling rest on a further run, with no atom moved. All the others leave it out. In our tests on six compounds, our DFT code and VASP differed by 0.01 eV per atom on average in the coupling's effect on the formation energy.", "The hull is built from a list of measured and predicted phases of these elements, in the same method. Most of those were relaxed by a learned potential and then loosely by DFT, which in a few left the potential's cell as it was.", "In our tests the cohesive energies of 22 transition metals missed by 0.4 eV per atom on average, and a compound carries its elements' errors in proportion.", "Our list of phases has no other structure of this formula, so none was compared."], "caution": "Some of these results are doubtful; see the notes after them.", "values": {"formation_energy_eV_per_atom": -0.852, "energy_above_hull_meV_per_atom": 4, "cohesive_energy_eV_per_atom": 4.31, "band_gap_eV": 0.98, "gap_is_direct": true, "least_direct_gap_eV": 0.98, "density_g_per_cm3": 5.82, "volume_Å3_per_atom": 23.71, "magnetic_order": "none", "formation_energy_with_spin_orbit_eV_per_atom": -0.839, "band_gap_with_spin_orbit_eV": 0.93, "least_direct_gap_with_spin_orbit_eV": 0.93, "dimensions_of_bonding": 3, "is_polar": false, "nearest_neighbours_Å": {"Ni–S": 2.21, "Pt–S": 2.35, "Rb–S": 3.44}, "neighbours": {"Rb": "8 S (2 at 3.44, 2 at 3.47 and 4 at 3.66 Å) and 4 Pt at 3.63 Å", "Ni": "4 S at 2.21 Å [NiS₄ square, angles 84 to 96°]", "Pt": "4 S at 2.35 Å [PtS₄ square, angles 78 to 102°]", "S": "1 Ni at 2.21 Å, 2 Pt at 2.35 Å and 4 Rb (1 at 3.44, 1 at 3.47 and 2 at 3.66 Å)"}, "shortest_distances_of_other_pairs_Å": {"Ni–Pt": 2.99, "Pt–Pt": 3.22, "Rb–Ni": 3.82}, "lowest_mixture_of_other_formulas": [{"formula": "Rb2PtS2", "space_group": "Immm", "share_of_atoms": 0.37, "formation_energy_eV_per_atom": -1.105, "structure_is_from": "the Materials Project"}, {"formula": "Rb2Ni3S4", "space_group": "Fmmm", "share_of_atoms": 0.333, "formation_energy_eV_per_atom": -0.879, "structure_is_from": "the Materials Project"}, {"formula": "PtS", "space_group": "P4_2/mmc", "share_of_atoms": 0.296, "formation_energy_eV_per_atom": -0.518, "structure_is_from": "the Materials Project"}], "energy_above_that_mixture_meV_per_atom": 4}, "structure": {"cell": {"a": 6.434, "b": 10.072, "c": 13.169}, "sites": [["Rb", "8i", 0, 0, 0.3435], ["Ni", "4a", 0, 0, 0], ["Pt", "8e", 0.25, 0.25, 0], ["S", "16m", 0, 0.1638, 0.1121]], "relaxed_in": "r²SCAN+rVV10", "before_relaxation": {"source": "a calculated one from the Open Quantum Materials Database", "space_group": "Fmmm", "cell": {"a": 6.566, "b": 10.205, "c": 13.453}, "sites": [["Rb", "8i", 0, 0, 0.3444], ["Ni", "4a", 0, 0, 0], ["Pt", "8e", 0.25, 0.25, 0], ["S", "16m", 0, 0.1642, 0.1088]]}}, "notes_on_the_results": {"notes": ["Through its 4 S, Ni shares edges with 4 Pt. Through its 4 S, Pt shares edges with 2 Ni and 2 Pt. That count leaves out Rb.", "The formation energy is relative to bcc Rb, ferromagnetic fcc Ni, fcc Pt and orthorhombic S₈.", "The relaxed crystal is itself among the listed phases, one from OQMD.", "No moments survive from a start with parallel spins.", "The band gap is direct, at the zone-boundary point k = (0, 1, 1). Here k is in the reciprocal axes of the conventional cell.", "At its size, the gap in r²SCAN+rVV10 is typically 20 to 40% too narrow, by our tests, and can be under half the real one."], "on_the_method": {"known_error": "On compounds with a large volume per atom in our tests, it missed measured formation enthalpies by 0.06 eV per atom and volumes by 1.7% on average. Its competing phases and elements may have used any of our builds. Put on one zero, their energies agreed within 0.13 meV per atom in nine of ten, but about one magnetic run in fifty ended in another state."}}, "run_times": {"relaxation_and_ground_state": ["The learned potential PET-OMat, first guess at the structure, which DFT may not use (9 atoms): 8 s on 4 vCPUs (AMD EPYC).", "Our DFT code, r²SCAN+rVV10 single point, 3 runs (9 atoms): from 8 s (63 k-points) to 11 s (192 k-points) on 4 vCPUs (AMD EPYC), summing to 30 s.", "Our DFT code, r²SCAN+rVV10 relaxation (9 atoms, 45 k-points, 6 steps): 15 s on 4 vCPUs (AMD EPYC).", "Our DFT code, r²SCAN+rVV10 single point with band energies (9 atoms, 108 k-points, bands at 114 k-points): 10 s on 16 vCPUs (AMD EPYC).", "Our DFT code, r²SCAN+rVV10 single point with band energies (9 atoms, 108 k-points, bands at 4 k-points): 9 s on 4 vCPUs (AMD EPYC).", "Our DFT code, r²SCAN+rVV10+SOC single point with band energies (9 atoms, 63 k-points, bands at 9 k-points): 7 s on 16 vCPUs (AMD EPYC).", "Together these used 8.7 vCPU-minutes."]}}